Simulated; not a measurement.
{"formula": "SrCu2GeSe4", "space_group": "Ama2", "property": "phonon spectrum", "method": {"name": "harmonic phonons by finite displacements in r²SCAN", "program": "The DFT code for the forces and phonopy 4.13 for the dynamical matrices, with our own scripts for the force constants, their interpolation and the sums", "known_error": "In our tests of r²SCAN on insulators without moments, the highest optical frequency at Γ, without any longitudinal shift, was typically 1.3% from the measured one (91 crystals) and the entropy at 298 K 1.2% (62), with nine in ten within about 6 and 4%, but one soft polar mode was 30% too low. Those tests had phonopy's usual interpolation, and not this one, which hasn't been tested against measurement. It's least sure for the softest sound waves, which it can make too stiff or too soft, and so for the displacements, above all in layers, chains or molecules."}, "notes": ["The force constants are from frozen waves at 6 distinct wavevectors, on a superlattice that is at least 12 Å across.", "The LO–TO splitting is from Born charges and ε∞ found by perturbation theory with r²SCAN.", "The optical frequencies at Γ are without the shift of the longitudinal modes.", "The sums over the modes are given whether or not the crystal survives to each temperature, and leave out anharmonicity and thermal expansion.", "An instability between the calculated wavevectors could be missed, as could a weak one to a uniform strain.", "The Debye temperature is that of a Debye spectrum with the same mean frequency, and can lie far from the usual one, which rests on the sound waves.", "Wavevectors q are in the reciprocal axes of the conventional cell. After ≡ comes the shortest equivalent one.", "The remaining notes are on the crystal's structure and ground state.", "r²SCAN puts Cu's and Ag's filled d levels too high, so such a compound's gap is typically 0.6 to 1.1 eV too narrow, and can close."], "values": {"has_imaginary_modes": false, "highest_frequency_cm-1": 284, "optical_frequencies_at_gamma_cm-1": [53, 58, 60, 60, 63, 66, 71, 78, 80, 82, 93, 94, 98, 98, 101, 104, 109, 116, 117, 119, 122, 122, 123, 132, 133, 137, 153, 157, 157, 166, 167, 170, 184, 186, 194, 195, 197, 207, 216, 258, 260, 264, 269, 276, 280], "highest_longitudinal_frequency_at_gamma_cm-1": 284, "frequencies_at_zone_boundary_cm-1": {"q = (1/2, 0, 0)": [31, 31, 34, 34, 60, 60, 66, 66, 68, 68, 80, 80, 85, 85, 91, 91, 96, 96, 103, 103, 113, 113, 119, 119, 133, 133, 135, 135, 147, 147, 160, 160, 168, 168, 181, 181, 186, 186, 198, 198, 212, 212, 262, 262, 270, 270, 277, 277], "q = (0, 0, 1) ≡ (0, 1, 0)": [43, 46, 55, 57, 59, 63, 64, 71, 74, 78, 78, 81, 87, 90, 93, 96, 99, 99, 100, 101, 111, 116, 121, 124, 124, 125, 137, 142, 144, 150, 154, 155, 156, 159, 180, 184, 186, 195, 198, 198, 207, 214, 257, 263, 268, 272, 280, 283], "q = (0, 1/2, 1/2)": [44, 48, 52, 58, 59, 62, 64, 68, 71, 74, 74, 77, 81, 91, 92, 95, 97, 100, 103, 107, 108, 116, 122, 126, 127, 129, 134, 137, 139, 147, 154, 160, 160, 167, 172, 184, 189, 189, 191, 204, 210, 217, 262, 263, 264, 269, 282, 284], "q = (1/2, 1/2, 1/2)": [48, 51, 55, 55, 63, 65, 66, 69, 72, 75, 75, 77, 82, 83, 87, 89, 94, 100, 107, 109, 111, 111, 115, 120, 131, 132, 136, 140, 144, 145, 156, 160, 160, 167, 173, 182, 187, 188, 200, 203, 210, 214, 260, 261, 267, 271, 281, 282], "q = (1/2, 0, 1) ≡ (1/2, 1, 0)": [51, 51, 56, 56, 63, 63, 68, 68, 72, 72, 81, 81, 87, 87, 91, 91, 95, 95, 107, 107, 114, 114, 117, 117, 125, 125, 140, 140, 147, 147, 156, 156, 158, 158, 186, 186, 188, 188, 200, 200, 209, 209, 259, 259, 273, 273, 280, 280]}, "dispersion_cm-1": {"(ζ, 0, 0)": {"ζ = 0": [0, 0, 0, 53, 58, 60, 60, 63, 66, 72, 78, 81, 82, 93, 95, 98, 98, 101, 104, 109, 116, 119, 122, 122, 122, 123, 132, 137, 139, 153, 157, 163, 166, 167, 170, 184, 186, 194, 195, 201, 207, 216, 260, 264, 269, 269, 276, 280], "ζ = 1/4*": [16, 17, 33, 45, 48, 60, 63, 65, 73, 73, 76, 81, 85, 91, 94, 94, 94, 100, 103, 106, 112, 115, 119, 121, 127, 129, 135, 137, 142, 150, 159, 162, 167, 169, 172, 184, 186, 191, 196, 201, 208, 215, 261, 263, 269, 269, 276, 279], "ζ = 1/2": [31, 31, 34, 34, 60, 60, 66, 66, 68, 68, 80, 80, 85, 85, 91, 91, 96, 96, 103, 103, 113, 113, 119, 119, 133, 133, 135, 135, 147, 147, 160, 160, 168, 168, 181, 181, 186, 186, 198, 198, 212, 212, 262, 262, 270, 270, 277, 277]}, "(0, ζ, 0)": {"ζ = 0": [0, 0, 0, 53, 58, 60, 60, 63, 66, 71, 78, 81, 82, 94, 94, 98, 98, 101, 106, 109, 116, 117, 120, 122, 123, 132, 133, 135, 137, 157, 157, 158, 166, 168, 171, 184, 186, 194, 195, 197, 207, 217, 258, 260, 269, 272, 276, 282], "ζ = 1/2*": [31, 31, 50, 54, 56, 58, 65, 65, 71, 73, 79, 80, 87, 87, 93, 94, 95, 101, 106, 110, 113, 113, 123, 123, 125, 128, 135, 137, 140, 155, 156, 157, 159, 164, 176, 184, 188, 190, 198, 203, 205, 216, 258, 262, 268, 272, 278, 282], "ζ = 1": [43, 46, 55, 57, 59, 63, 64, 71, 74, 78, 78, 81, 87, 90, 93, 96, 99, 99, 100, 101, 111, 116, 121, 124, 124, 125, 137, 142, 144, 150, 154, 155, 156, 159, 180, 184, 186, 195, 198, 198, 207, 214, 257, 263, 268, 272, 280, 283]}, "(0, 0, ζ)": {"ζ = 0": [0, 0, 0, 53, 58, 60, 60, 63, 68, 71, 78, 81, 82, 93, 94, 98, 98, 102, 104, 114, 117, 117, 119, 122, 122, 123, 132, 133, 137, 153, 157, 157, 167, 167, 170, 184, 188, 194, 195, 197, 212, 216, 258, 261, 264, 269, 280, 284], "ζ = 1/2*": [45, 47, 54, 60, 61, 61, 62, 65, 73, 74, 80, 80, 82, 82, 88, 95, 97, 101, 104, 106, 110, 116, 117, 126, 130, 130, 136, 136, 140, 145, 155, 157, 162, 164, 178, 180, 189, 189, 190, 203, 210, 217, 263, 263, 264, 268, 282, 284], "ζ = 1": [43, 46, 55, 57, 59, 63, 64, 71, 74, 78, 78, 81, 87, 90, 93, 96, 99, 99, 100, 101, 111, 116, 121, 124, 124, 125, 137, 142, 144, 150, 154, 155, 156, 159, 180, 184, 186, 195, 198, 198, 207, 214, 257, 263, 268, 272, 280, 283]}}, "density_of_states": {"bin_width_cm-1": 20, "percent_of_modes": [0, 1, 8, 14, 13, 11, 10, 9, 5, 9, 6, 0, 1, 8, 3]}, "mean_frequency_cm-1": 138, "mean_frequency_by_element_cm-1": {"Sr": 95, "Cu": 115, "Ge": 198, "Se": 145}, "debye_temperature_of_the_mean_frequency_K": 264, "widest_gap_cm-1": 40, "branch_groups": [{"branches": 42, "range_cm-1": [0, 217], "kinetic_energy_percent": {"Se": 51, "Cu": 29, "Sr": 14}}, {"branches": 6, "range_cm-1": [257, 284], "kinetic_energy_percent": {"Ge": 57, "Se": 42}}], "zero_point_energy_meV_per_atom": 25.6, "vibrational_free_energy_meV_per_atom": {"50 K": 25, "100 K": 19, "200 K": -5, "298 K": -40, "600 K": -191, "1000 K": -452}, "vibrational_entropy_J_per_K_mol_atoms": {"50 K": 5.6, "100 K": 15.3, "200 K": 29.6, "298 K": 38.9, "600 K": 56.0, "1000 K": 68.6}, "isochoric_heat_capacity_J_per_K_mol_atoms": {"50 K": 10.0, "100 K": 17.9, "200 K": 22.7, "298 K": 23.9, "600 K": 24.7, "1000 K": 24.8}, "isochoric_specific_heat_at_298_K_J_per_g_K": 0.316, "mean_on_site_force_constant_N_per_m": {"Sr": 52, "Cu": 59, "Ge": 201, "Se": 117}, "rms_displacement_along_one_axis_at_298_K_Å": {"Sr": 0.118, "Cu": 0.129, "Ge": 0.094, "Se": 0.102}, "rms_displacement_along_one_axis_at_0_K_Å": {"Sr": 0.048, "Cu": 0.053, "Ge": 0.041, "Se": 0.044}, "rms_displacement_by_axis_at_298_K_Å": {"Sr": {"a": 0.113, "b": 0.109, "c": 0.13}, "Cu": {"a": 0.119, "b": 0.141, "c": 0.125}, "Ge": {"a": 0.092, "b": 0.1, "c": 0.09}, "Se": {"a": 0.099, "b": 0.108, "c": 0.098}}}, "measured": ["Measured: Debye temperature 240 K (polycrystal, calorimetric, Cp/T against T^2)."], "structure": {"cell": {"a": 10.763, "b": 10.816, "c": 6.57}, "sites": [["Sr", "4a", 0, 0, 0], ["Cu", "8c", 0.1301, 0.2189, 0.4054], ["Ge", "4b", 0.25, 0.3536, 0.903], ["Se", "4b", 0.25, 0.0522, 0.2451], ["Se", "4b", 0.25, 0.3934, 0.2587], ["Se", "8c", 0.0765, 0.2471, 0.7589]], "relaxed_in": "r²SCAN", "starting_structure": "a calculated one from the Materials Project"}, "ground_state": {"method": "r²SCAN", "program": "dft", "energy_above_hull_meV_per_atom": 12, "magnetic_order": "none"}, "notes_on_the_results": {"notes": ["For the interpolation, each force constant, apart from the dipoles' part, which is summed by Ewald's method, is shared among its pair's periodic images, with weights that fall as the seventh power of their distance, and the shares are then adjusted to meet Born and Huang's conditions of rotational invariance and zero stress. That leaves the modes at the superlattice's own wavevectors as they were calculated.", "The zone's boundary is listed only where a wave doubles the cell. The softest mode there has 51% of its kinetic energy on Se, 24% on Cu, 14% on Sr and 11% on Ge, and moves the atoms mostly along b.", "The dispersion's lines are in the reciprocal axes of the conventional cell, and run from Γ up to the wave that doubles the primitive cell. A point with * is interpolated, which is least sure for the lowest branches, and can make a real mode imaginary, or an imaginary one real. At ζ = 0 the longitudinal modes have their shift for that direction."]}, "run_times": {"this_property": ["r²SCAN single point (16 atoms, 128 k-points): 65 s on 4 vCPUs (AMD EPYC).", "r²SCAN single point, 117 runs: from 29 s (16 atoms, 128 k-points) to 2.5 min (32 atoms, 64 k-points) on 16 vCPUs, summing to 3.0 h.", "r²SCAN DFPT permittivity and Born charges with their ground state (16 atoms, 75 k-points, 320-point k-mesh for the density and further k-points of its own for the field's response): 3.0 min on 16 vCPUs (AMD EPYC).", "phonopy, phonon spectrum and thermal properties from given force constants (16 atoms): 4 s on 4 vCPUs (AMD EPYC).", "phonopy, phonon spectrum and thermal properties from given force constants (16 atoms): 24 s on 1 vCPU (Intel Xeon).", "phonopy, phonon density of states from given force constants (16 atoms): 6 s on 1 vCPU (Intel Xeon).", "phonopy, phonon dispersion from given force constants (16 atoms): 1 s on 1 vCPU (Intel Xeon).", "Together these used 49 vCPU-hours."]}}